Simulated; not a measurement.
{"formula": "Y6Ir2Ge", "space_group": "Immm", "property": "relaxed structure and formation energy", "method": {"name": "r²SCAN", "program": "dft", "known_error": "On alloys and other crystals with few anions or none in our tests, it missed measured formation enthalpies by 0.05 eV per atom and volumes by 1.5% on average. Its competing phases and elements may have used any of our builds. Put on one zero, their energies agreed within 0.13 meV per atom in nine of ten, but about one magnetic run in fifty ended in another state."}, "notes": ["The values with spin–orbit coupling rest on a further run, with no atom moved. All the others leave it out.", "The hull is built from a list of measured and predicted phases of these elements, in the same method. Most of those were relaxed by a learned potential and then loosely by DFT, which in a few left the potential's cell as it was.", "In our tests the cohesive energies of 22 transition metals missed by 0.4 eV per atom on average, and a compound carries its elements' errors in proportion.", "The states at the Fermi level are averaged over about 0.1 eV.", "A label such as Y1 counts that element's sites, in the structure's order.", "The formation energy is relative to hcp Y (ferromagnetic in r²SCAN, unlike the real metal; the moments lower that metal by about 40 meV per Y atom), fcc Ir and diamond Ge.", "Our list of phases has no other structure of this formula, so none was compared."], "values": {"formation_energy_eV_per_atom": -0.699, "energy_above_hull_meV_per_atom": 95, "cohesive_energy_eV_per_atom": 5.46, "band_gap_eV": 0.0, "states_at_fermi_level_per_eV_per_atom": 0.52, "unenhanced_sommerfeld_coefficient_mJ_per_K2_per_mol_of_atoms": 1.22, "density_g_per_cm3": 7.15, "volume_Å3_per_atom": 25.56, "magnetic_order": "none", "formation_energy_with_spin_orbit_eV_per_atom": -0.692, "band_gap_with_spin_orbit_eV": 0.0, "states_at_fermi_level_with_spin_orbit_per_eV_per_atom": 0.52, "dimensions_of_bonding": 3, "is_polar": false, "nearest_neighbours_Å": {"Ir–Ir": 2.59, "Y–Ir": 2.73, "Y–Ge": 3.09}, "neighbours": {"Y1": "2 Ir at 2.76 and 3.20 Å, 2 Ge at 3.09 and 3.27 Å and 8 Y at 3.48 to 3.62 Å", "Y2": "3 Ir (1 at 2.73 and 2 at 2.94 Å), 1 Ge at 3.39 Å and 10 Y at 3.43 to 3.79 Å", "Y3": "3 Ir (2 at 3.00 and 1 at 3.01 Å), 2 Ge at 3.12 and 3.74 Å and 9 Y at 3.41 to 3.79 Å", "Ir1": "8 Y (2 at 2.76, 4 at 2.94 and 2 at 3.01 Å), 1 Ir at 3.19 Å and 1 Ge at 3.21 Å", "Ir2": "1 Ir at 2.59 Å and 8 Y (2 at 2.73, 4 at 3.00 and 2 at 3.20 Å)", "Ge1": "12 Y (4 at 3.27, 4 at 3.39 and 4 at 3.74 Å) [icosahedron]", "Ge2": "8 Y (4 at 3.09 and 4 at 3.12 Å) and 2 Ir at 3.21 Å"}, "lowest_mixture_of_other_formulas": [{"formula": "Y7Ir3", "space_group": "Pnma", "share_of_atoms": 0.556, "formation_energy_eV_per_atom": -0.713, "structure_is_by_analogy": true}, {"formula": "Y5Ge3", "space_group": "P6_3/mcm", "share_of_atoms": 0.296, "formation_energy_eV_per_atom": -0.927, "structure_is_from": "the Materials Project"}, {"formula": "Y5Ir3", "space_group": "P4/ncc", "share_of_atoms": 0.148, "formation_energy_eV_per_atom": -0.832, "structure_is_from": "the Materials Project"}], "energy_above_that_mixture_meV_per_atom": 95}, "structure": {"cell": {"a": 9.424, "b": 9.605, "c": 10.165}, "sites": [["Y", "8l", 0, 0.3017, 0.2391], ["Y", "8m", 0.1894, 0, 0.1686], ["Y", "8n", 0.2769, 0.3226, 0], ["Ir", "4g", 0, 0.1661, 0], ["Ir", "4i", 0, 0, 0.3725], ["Ge", "2b", 0, 0.5, 0.5], ["Ge", "2d", 0.5, 0, 0.5]], "relaxed_in": "r²SCAN", "before_relaxation": {"source": "a guess, made by putting other elements into a known structure and scaling its cell", "space_group": "Immm", "cell": {"a": 9.485, "b": 9.698, "c": 9.949}, "sites": [["Y", "8l", 0, 0.3031, 0.2383], ["Y", "8m", 0.1866, 0, 0.1729], ["Y", "8n", 0.2784, 0.3205, 0], ["Ir", "4g", 0, 0.1601, 0], ["Ir", "4i", 0, 0, 0.3866], ["Ge", "2b", 0, 0.5, 0.5], ["Ge", "2d", 0.5, 0, 0.5]]}}, "notes_on_the_results": {"notes": ["DFT reaches this structure both by itself and after a learned potential has taken the relaxation's first steps. No distortion of lower symmetry was looked for, except any that an order of spins or orbitals brings, so the crystal may be unstable against one.", "No lower state came from starting with parallel spins."]}, "run_times": {"relaxation_and_ground_state": ["The learned potential PET-MAD, first guess at the structure, which DFT may not use (18 atoms): 11 s on 4 vCPUs (AMD EPYC).", "r²SCAN single point, 3 runs (18 atoms): from 27 s (72 k-points, light settings) to 73 s (3×3×3 k-mesh, spin-polarised) on 4 vCPUs (Intel Xeon), summing to 2.8 min.", "r²SCAN single point, 3 runs (18 atoms): from 10 s to 12 s (both of those: 72 k-points, spin-polarised, light settings) on 16 vCPUs, summing to 32 s.", "r²SCAN relaxation, 2 runs (18 atoms, 6 steps): 11 s (32 k-points) and 17 s (96 k-points) on 16 vCPUs (AMD EPYC).", "r²SCAN single point with band energies (18 atoms, 96 k-points, bands at 107 k-points): 47 s on 16 vCPUs (Intel Xeon).", "r²SCAN single point with density of states (18 atoms, 45 k-points, 360-point k-mesh for the density of states): 22 s on 16 vCPUs (Intel Xeon).", "r²SCAN+SOC single point with density of states (18 atoms, 45 k-points, 360-point k-mesh for the density of states): 71 s on 16 vCPUs (Intel Xeon).", "Together these used 65 vCPU-minutes."]}}